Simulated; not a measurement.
{"formula": "ZrRhIrIn", "space_group": "F-43m", "property": "magnetic ground state among collinear orders", "method": {"name": "r²SCAN", "program": "dft", "known_error": "On metals with no moment on V to Ni or in an f shell in our tests, it told rightly whether a magnet has a net moment or is an antiferromagnet in 4 of 7, gave moments to 7 of 18 that have no magnetic order, and made weak magnets' moments several times too large. Its competing phases and elements may have used any of our builds. Put on one zero, their energies agreed within 0.13 meV per atom in nine of ten, but about one magnetic run in fifty ended in another state."}, "notes": ["The moments are spins alone, and a site's is that within a sphere whose radius is about 0.4 of its atom's shortest bond.", "The values with spin–orbit coupling rest on a further run, with no atom moved and the spins started along c. All the others leave it out.", "The magnetic orders were compared without spin–orbit coupling, which is strong on Rh, and can change which is lowest."], "caution": "Some of these results are doubtful; see the notes after them.", "values": {"magnetic_order": "ferromagnetic", "kind_of_order_is_decided_in_this_method": false, "net_moment_μB_per_formula_unit": 0.52, "magnetisation_T": 0.088, "site_moments_μB": {"Rh": 0.32, "Ir": 0.18}, "spin_polarisation_at_fermi_level_percent": -25, "with_spin_orbit": {"sizes_of_spin_moments_μB": {"Rh": 0.28, "Ir": 0.15}, "net_spin_moment_μB_per_formula_unit": 0.44}, "without_it_on_the_same_k_points": {"sizes_of_spin_moments_μB": {"Rh": 0.27, "Ir": 0.15}, "net_spin_moment_μB_per_formula_unit": 0.43}, "list_of_orders": [{"order": "parallel spins", "energy_meV_per_magnetic_atom": 0}, {"order": "spins opposed in 2/3 of the Rh–Rh pairs at 4.59 Å (0.1 μB on Ir)", "energy_meV_per_magnetic_atom": 4.6}, {"order": "no moments", "energy_meV_per_magnetic_atom": 8.8}]}, "structure": {"cell": {"a": 6.492}, "sites": [["Zr", "4a", 0, 0, 0], ["Rh", "4c", 0.25, 0.25, 0.25], ["Ir", "4d", 0.75, 0.75, 0.75], ["In", "4b", 0.5, 0.5, 0.5]], "relaxed_in": "r²SCAN", "starting_structure": "a calculated one from the Alexandria database"}, "ground_state": {"method": "r²SCAN", "program": "dft", "energy_above_hull_meV_per_atom": 39}, "notes_on_the_results": {"notes": ["By their coarse meshes of k-points, the list's energies can be several meV off.", "The polarisation is averaged over about 0.1 eV, and is negative since it favours the minority spin.", "The crystal lies 39 meV per atom above another structure of this formula, one from Alexandria in space group I-4m2.", "The magnetic order is undecided, since the lowest states are too close to rank with confidence. One of them has opposed spins and no net moment, and the values are for another. DFT often gives a metal weak moments that the real one lacks, so this one's may not be real.", "This is the lowest state found from seven collinear starts. The list's distances and energies, per Rh or Ir atom, are from rougher runs with fewer k-points, on the structure relaxed from parallel spins. With the full k-points, and relaxed only where that promised a gain, the best other state lies 1.0 meV per Rh or Ir atom higher."]}}